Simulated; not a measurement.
{"formula": "CaV2O4", "space_group": "Fddd", "property": "effective masses", "method": {"name": "r²SCAN+U without spin–orbit coupling or phonons, as the bare bands' conductivity masses, averaged over each edge's carriers at 300 K", "program": "The DFT code and BoltzTraP2 26.3.1"}, "notes": ["A carrier's mass is the harmonic mean over directions.", "The distance to the next band is the least at one k-point, among the states within 0.1 eV of the edge.", "The moments are held in their order, which a real crystal may have lost at 300 K. Another order, even of nearly the same energy, can halve or double a heavy mass.", "Values are capped at 50 mₑ. A heavier mass is only rough, and the interpolation's noise can make it far too light.", "These masses can depend strongly on the U, and with the same U two codes differed by a quarter in one of our tests. Real carriers in such a crystal may hop as small polarons, which are left out.", "The remaining notes are on the crystal's structure and ground state.", "In our tests on oxides, the gap in r²SCAN with a U missed measured ones by 0.5 eV on average, and was about as often too wide as too narrow.", "r²SCAN+U can choose the wrong magnetic order, or give one to a crystal that really has none."], "caution": "Some of these results are doubtful; see the notes after them.", "structure": {"origin_choice": 2, "cell": {"a": 8.215, "b": 8.777, "c": 9.33}, "sites": [["Ca", "8a", 0.125, 0.125, 0.125], ["V", "16d", 0.5, 0.5, 0.5], ["O", "32h", 0.0078, 0.0217, 0.7253]], "relaxed_in": "r²SCAN+U (U = 1 eV on V)", "starting_structure": "a calculated one from the Materials Project"}, "values": {"electron_mass_mₑ": 4.3, "electron_masses_by_direction_mₑ": {"along b": 3.1, "along a": 3.4, "along c": 13}, "electron_density_of_states_mass_mₑ": 4.3, "effective_density_of_conduction_states_at_300_K_per_cm3": 2.2e+20, "distance_to_the_next_conduction_band_of_its_spin_eV": 0.13, "hole_mass_mₑ": 9.4, "hole_masses_by_direction_mₑ": {"along c": 5.3, "along b": 8.0, "along a": "over 50"}, "hole_density_of_states_mass_mₑ": 7.8, "effective_density_of_valence_states_at_300_K_per_cm3": 5.5e+20, "distance_to_the_next_valence_band_of_its_spin_eV": 0.01}, "ground_state": {"method": "r²SCAN+U", "program": "dft", "energy_above_hull_meV_per_atom": 77, "magnetic_order": "antiferromagnetic"}, "notes_on_the_results": {"notes": ["Holes: 5.35 mₑ along c, 7.99 along b and 150 along a, with a harmonic mean of 9.41. Their density-of-states mass, with all bands and valleys, is 7.83 mₑ. At the edge's own wavevector, the next band of its spin lies 0.14 eV lower. Among the states within 0.1 eV of the edge, that vertical distance falls to about 0.01 eV.", "The gap of these bands, 1.16 eV, is well under HSE06's, 2.62, but HSE06 can overstate the gaps of such compounds, so either may be the nearer.", "The magnetic cell is twice as large as the crystal's primitive cell. That folds the bands, so the next band can be the same one, brought from another wavevector.", "The remaining notes are on the crystal's structure and ground state.", "The crystal's relaxation began in space group I4_1/amd with 14 atoms in the primitive cell, and didn't keep that symmetry.", "The crystal lies 77 meV per atom above another structure of this formula, one from the Materials Project in space group P2_1/c."], "on_the_method": {"known_error": "We have no test on magnets or on bands as narrow as its electrons' and holes', whose masses depend strongly on the functional and the U, and whose real carriers often hop as small polarons."}}, "run_times": {"this_property": ["r²SCAN+U single point with band energies, 4 runs (28 atoms, 108 k-points, spin-polarised): from 46 s (bands at 36 k-points) to 2.6 min (bands at 320 k-points) on 16 vCPUs (AMD EPYC), summing to 8.1 min.", "BoltzTraP2, band interpolation and Boltzmann transport (28 atoms, 20 bands, 185 irreducible k-points): 9 s on 4 vCPUs (AMD EPYC).", "Together these used 2.2 vCPU-hours."]}}